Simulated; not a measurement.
{"property": "migration barrier of a dopant or an impurity", "host": "La2O3", "host_structure": "hexagonal", "guest": "F", "defect": "interstitial F", "charge": -1, "unpaired_electrons": 0, "choice_of_charge": "A rough first look in r²SCAN tried the charges +1 and −1. This one was taken as the lowest of those over part of the gap. It needn't be the stable one at a given Fermi level.", "definition": "The highest point of the lowest path that was found on which the guest can travel without end in at least one direction, counted from the defect's lowest form (a form is a relaxed local minimum), at a fixed charge and spin. As for diffusion in equilibrium, the path needn't pass through that form, though a guest that starts there has to get out of it first. The guest may take a host atom's site while that atom stays beside it (within 3.3 Å for the lowest form, unless the path has a lower one, and about 4.7 Å on the way, or 0.3 Å more in the larger cell). It leaves out the energy to form the defect, and any trapping at others.", "method": "Plane-wave PAW DFT in our DFT code, on the host's r²SCAN lattice, with the supercell fixed and all atoms free. Forms were relaxed from many starts and joined by climbing-image elastic bands, in r²SCAN at 420 eV, in 90 sites with one mean-value k-point. The search then went on from its low forms and hops in 240 sites with the Γ point. In all it took 65 relaxations and 30 bands in r²SCAN. r²SCAN's barrier is from single points on the deciding structures, at 520 eV with one mean-value k-point. HSE06's adds to each of those the change from r²SCAN to HSE06 in the 90-site cell, where both relaxed the forms and the bands. HSE06 had no search of its own. The barrier has no spin polarisation. Single points at 420 eV, with the searches' k-points, then tested the lowest form and the highest saddle against r²SCAN's triplet and, if that lay under 2.5 eV above, against a start with opposite spins. Warnings about magnetism can come from those. A charged cell has a uniform background, and no correction, which would nearly cancel in a barrier. There is no zero-point, thermal, spin–orbit or added dispersion term.", "known_errors": "Against measured barriers of interstitials, r²SCAN missed 13 in covalent semiconductors, mostly silicon, by 0.11 eV on average (at worst 0.75 too low); 5 of H, Li and He in TiO₂, SnO₂ and In₂O₃ by 0.42 eV on average (at worst 1.15 too low); and 10 loosely measured ones, most in nitrides, by 0.43 eV on average (at worst 1.15 too low). HSE06 did about as well. None was of a halogen or in HfO₂, ZrO₂ or Al₂O₃, and a measured barrier can include trapping or be along a harder direction. The search can miss a lower form or path. A second one, with other random starts and twice the effort, moved 3 of 97 barriers by over 0.1 eV. VASP, on the same structures, came within 0.02 eV of 18 r²SCAN barriers of closed-shell defects in hosts with a gap, on average, and 0.11 at worst.", "migration_barrier_eV": {"r2SCAN": 1.23, "HSE06": 0.94}, "r2SCAN_barrier_is_for_travel": "within the (0 0 1) plane", "directions": {"about": "These are r²SCAN's as relaxed, and those by extent count from form A. Directions and planes are in the conventional cell, and stand for their equivalents, which together may span more dimensions than one path does. All but the lowest had a lighter search, and so are upper bounds.", "r2SCAN_barriers_by_extent_of_travel_eV": {"within the (0 0 1) plane": 1.23, "in all three dimensions": 1.71}}, "path": {"about": "Structures and energies here are r²SCAN's as relaxed, before the final single points, and energies count from form A. A letter stands for all of a form's copies by symmetry, and a hop may be taken either way. Up to five of the lowest forms are listed, with those on the path. Other atoms than those named may lie well off their sites.", "forms": {"A": {"r2SCAN_energy_eV": 0.0, "is": "F between the sites. Nearest to the guest are 6 O at 2.58 Å, 6 La at 2.67 to 2.68 Å and 2 O at 3.06 Å."}, "B": {"r2SCAN_energy_eV": 1.16, "is": "F between the sites. Nearest to the guest are 1 La at 2.22 Å, 1 O at 2.25 Å, 3 La at 2.53 to 2.54 Å and 3 O at 2.68 to 2.69 Å."}, "C": {"r2SCAN_energy_eV": 1.21, "is": "F on a site of O, with a displaced O atom 3.1 Å from it. Nearest to the guest are 6 La at 2.76 to 2.80 Å and 7 O at 3.03 to 3.15 Å."}, "D": {"r2SCAN_energy_eV": 1.26, "is": "F between the sites, with a displaced O atom 2.6 Å from it. Nearest to the guest are 4 La at 2.38 to 2.52 Å and 4 O at 2.58 to 2.86 Å."}, "E": {"r2SCAN_energy_eV": 1.31, "is": "F on a site of O, with a displaced O atom 2.6 Å from it. Nearest to the guest are 4 La at 2.35 to 2.59 Å and 2 O at 2.56 to 2.74 Å."}}, "hops": [{"hop": 1, "between": ["A", "A"], "largest_moves": "F by 3.9 Å", "r2SCAN_energies_along_it_eV": [0.0, 0.25, 0.56, 0.66, 0.99, 1.23, 0.98, 0.66, 0.56, 0.24, 0.0], "is_the_highest": true}], "a_sequence_of_hops_that_repeats": [1], "at_the_highest_saddle": "Nearest to the guest are 2 La at 2.28 Å and 2 O at 2.56 Å."}, "r2SCAN_as_relaxed_by_sites_in_the_supercell_eV": {"90": 1.3, "240": 1.23, "90, for the larger cell's form and saddle": 1.3}, "structures": {"about": "The cells are the host's r²SCAN ones. The atoms are those within 4.5 Å of the guest, in Å from it, as r²SCAN relaxed them. The saddle needn't lie beside the lowest form.", "space_group": "P-3m1 (164)", "conventional_cell_ang": [[3.936, 0.0, 0.0], [-1.968, 3.408, 0.0], [0.0, 0.0, 6.124]], "supercell_ang": [[15.743, 0.0, 0.0], [-7.872, 13.634, 0.0], [0.0, 0.0, 18.372]], "lowest_form": ["F 0.00 0.00 0.00", "O 0.00 2.40 0.95", "O 2.07 -1.20 0.95", "O -2.08 -1.20 0.95", "O -2.07 1.20 -0.96", "O 2.07 1.20 -0.96", "O 0.00 -2.39 -0.96", "La -1.92 1.11 1.49", "La 1.92 1.11 1.49", "La 0.00 -2.22 1.49", "La 0.00 2.22 -1.50", "La 1.92 -1.11 -1.50", "La -1.92 -1.11 -1.50", "O 0.00 0.00 3.06", "O 0.00 0.00 -3.06"], "highest_saddle": ["F 0.00 0.00 0.00", "La -1.01 0.58 -1.96", "La 1.01 -0.58 1.96", "O -1.09 0.63 2.22", "O 1.10 -0.63 -2.22", "O -2.85 -0.47 -0.83", "O -1.02 2.70 -0.83", "O 1.02 -2.70 0.83", "O 2.85 0.47 0.83", "La -0.99 2.87 1.59", "La -2.98 -0.57 1.59", "La 1.00 -2.87 -1.59", "La 2.98 0.57 -1.59", "O 1.32 1.82 3.16", "O -0.92 -2.06 3.16", "O -1.32 -1.83 -3.17", "O 0.92 2.06 -3.17", "O -2.94 -2.82 0.91", "O 0.97 3.96 0.91", "O -0.97 -3.96 -0.91", "O 2.95 2.82 -0.91", "La -0.94 -3.95 1.55", "La -2.95 -2.79 -1.55", "La 2.95 2.79 1.55", "La 0.95 3.95 -1.55"]}, "warnings_in_any_run_including_those_set_aside": {"cutoff_below_recommended": "The cutoff of 420 eV is below the recommended 500 eV.", "neb_end_point": "The last end point has a residual force of 0.109 eV/Å, so the barrier from this end point is underestimated.", "lost_moment": "An atom or the cell lost its initial magnetic moment."}, "run_times": ["a first look at one charge, with several r²SCAN relaxations side by side, in our DFT code (91 atoms): 296 s on 16 vCPUs (AMD EPYC).", "a stretch of the search, which is many r²SCAN relaxations and elastic bands, in our DFT code, 3 runs (91 to 241 atoms): 1,638 to 4,255 s each on 16 vCPUs (AMD EPYC).", "r²SCAN single point, in our DFT code, 2 runs (91 atoms): 36 to 46 s each on 16 vCPUs (AMD EPYC).", "r²SCAN single point, at the higher cutoff and on the finer mesh, in our DFT code, 3 runs (241 atoms): 147 to 186 s each on 16 vCPUs (AMD EPYC).", "relaxations in r²SCAN and then in HSE06, in our DFT code (91 atoms): 124 s on 16 vCPUs (AMD EPYC).", "elastic bands in r²SCAN and then in HSE06, with their ends' relaxations, in our DFT code, 2 runs (91 atoms): 645 to 980 s each on 16 vCPUs (AMD EPYC).", "HSE06 single point, in our DFT code (91 atoms): 91 s on 16 vCPUs (AMD EPYC).", "r²SCAN single points that test a closed shell against spin-polarised states, in our DFT code, 3 runs (91 to 241 atoms): 80 to 402 s each on 16 vCPUs (AMD EPYC)."]}